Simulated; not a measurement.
{"series": "The hop of an interstitial Be in crystals with a gap, at the charge +2", "what_changes": "the host", "about": "These values are gathered from the members' own records, and the series may have further members that aren't given here. A pair of members is compared in the methods that have both. The methods disagree on it if two put it in opposite orders, each by more than any stated margin, and it's otherwise too close to tell if one is within that margin. Signs are counted likewise. A percentage is null where the mean size is within the margin. Agreement between methods doesn't show that they're right.", "quantities": [{"quantity": "the migration volume, in Å³", "methods_and_checks": ["Plane-wave PAW DFT, from supercells' stresses, with each method on its own lattice. This kind missed its check against measurements. The main methods missed five measured migration volumes, all small, by 93% of their mean size on average. Only one was in a host with a gap, germanium, where r²SCAN has the right sign but over twice the size. No saddle's anisotropy was checked. A migration volume can depend on the supercell's size, mostly in oxides and Ge. In r²SCAN a larger supercell changed 13 of 77 migration volumes by over 10% and 0.5 Å³, with a median of 19% among those. Ten of them were among the 32 in oxides, and two among the five in Ge."], "members": [{"member": "4H-SiC"}, {"member": "In0.5Ga0.5As ordered in (001) planes", "r²SCAN": 1.4, "HSE06": 1.1}, {"member": "anatase TiO2"}, {"member": "bixbyite In2O3"}, {"member": "bixbyite Sc2O3"}, {"member": "bixbyite Y2O3"}, {"member": "crystalline InGaZnO4 with Ga and Zn ordered"}, {"member": "diamond"}, {"member": "fluorite-type CaF2"}, {"member": "germanium"}, {"member": "monoclinic HfO2"}, {"member": "monoclinic ZrO2", "note": "The stress and the energies under pressure disagree on this volume."}, {"member": "orthorhombic Si2N2O"}, {"member": "polar Hf0.5Zr0.5O2 with its cations ordered"}, {"member": "polar orthorhombic HfO2"}, {"member": "quartz-type GeO2"}, {"member": "rhombohedral LaAlO3"}, {"member": "rock-salt MgO"}, {"member": "rutile GeO2"}, {"member": "rutile SnO2"}, {"member": "wurtzite GaN"}, {"member": "wurtzite ZnO"}, {"member": "zinc-blende BAs", "PBEsol": 2.4}, {"member": "zinc-blende BN", "r²SCAN": 0.9, "HSE06": 0.9, "PBEsol": 0.9}, {"member": "zinc-blende CdTe", "note": "The atom that moves most is Cd. In its lowest form the added Be has taken a site of Cd, and the atom between the sites is the Cd that it ousted.", "r²SCAN": 21.0, "HSE06": 22.0, "DD-r²SCAN": 20.9}, {"member": "zinc-blende GaAs", "PBEsol": -1.4}, {"member": "zinc-blende GaP", "r²SCAN": -0.9, "HSE06": -1.0, "PBEsol": -1.5}, {"member": "zinc-blende InP", "r²SCAN": -1.7, "PBEsol": -2.0}, {"member": "zinc-blende ZnS", "note": "The atom that moves most is Zn."}, {"member": "zinc-blende ZnSe", "PBEsol": -4.4}, {"member": "zinc-blende ZnTe", "note": "In its lowest form the added Be has taken a site of Zn, and the atom between the sites is the Zn that it ousted.", "r²SCAN": 3.2, "PBEsol": 1.7}, {"member": "zircon-type HfSiO4"}, {"member": "zircon-type ZrSiO4"}, {"member": "α-Al2O3"}, {"member": "α-quartz"}, {"member": "β-Ga2O3"}, {"member": "β-Si3N4", "r²SCAN": -3.7, "HSE06": -3.6, "PBEsol": -3.6}, {"member": "θ-Al2O3", "note": "The atom that moves most is Al."}]}]}